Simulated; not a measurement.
{"material": "Sc on Ga₂AsP(001)", "family": "semiconductors under one contact", "design": {"semiconductor": "Ga2AsP", "face": "(001)", "contact": "Sc"}, "name": "Sc on Ga₂AsP(001)", "semiconductor": "Ga2AsP", "semiconductor_face": "(001)", "contact": "Sc", "contact_structure": "hcp", "contact_space_group": "P6_3/mmc", "spin": "none, so any magnetic order is left out", "terminating_element": null, "segregated_element": null, "method": "Periodic cells of alternating semiconductor and contact, each with two interfaces and its own orientation of the contact, which takes the strain. The learned potential PET-MAD chose each cell's endings and arrangement. Our DFT code then relaxed all but the semiconductor's middle in r²SCAN (PAW, 480 eV). A barrier joins r²SCAN's Fermi level to the bulk's HSE06 band edges through the electrostatic potential in that middle, with spin–orbit coupling in the valence edge. It and the interface energy are means of the cell's two interfaces. The interface energy is against the bulk semiconductor and the strained contact, whose strain energy is the learned potential's, at the chemical potentials given, which are in the middle of any range that is left free, and against the pure element for any added atoms. That with no reservoir has each cell at the potentials that favour it least, of those that the two crystals allow with the difference between the two mixed elements held as given. A relaxation has settled once its forces are under 0.12 eV/Å and the next step promises under 0.03 eV, or once they are under 0.35 eV/Å and two steps have gained under 0.03 eV.", "check_against_measurements": {"summary": "The calculated electron barriers were compared with 84 published values, for cleanly laid metals and a few silicides on 16 semiconductors, and their difference between two semiconductors under one contact was 0.42 eV off (root mean square), or 0.38 eV without two partly finished cases. Diamond, SiC, GaN and ZnO were then set aside, as their barriers had been 0.6 to 1.2 eV off in separate checks of changing the contact, and on the other eleven it was 0.30 eV off, against 0.58 eV for predicting none, with barriers that were 0.16 eV too low on average, and nearly 0.4 eV on ZnS, ZnTe and CdTe. The difference between two contacts on one III–V crystal was worse than predicting none, and so was that between two nitrides or other such compounds on Si or Ge. On Ge, counting a later comparison, six of the seven contacts that were calculated under 0.35 eV measure 0.49 to 0.60. The ordered alloys, InAs, GaSb, AlSb, AlP, BP, BAs, BeTe, CdSe, the polar faces of CdS, compound contacts on any of these but Si and Ge, hole barriers, interface energies and the effect of changing the face are unchecked.", "properties": {"electron barrier": {"bar": "missed, with an error in a change of 0.42 eV, against a bar of 0.40 and 1.50 for predicting no change, once two partly finished cases are counted", "least_change_taken_as_resolved": "0.45 eV"}}, "failed": {"a barrier's change between two contacts on one III–V crystal": "an error in a change of 0.22 eV, against a bar of 0.40 and 0.17 for predicting no change", "a barrier's change between two nitrides or other such compounds on Si or Ge": "an error in a change of 0.36 eV, against a bar of 0.40 and 0.26 for predicting no change"}}, "notes": ["arsenic's chemical potential is against its layers as r²SCAN relaxed them, which lie much further apart than in grey arsenic", "every interface is clean and at 0 K; the search lets the outer 3 to 4 Å of each crystal mix, which for a reactive metal can take up most or all of the contact, as that may be only 11 Å thick", "the search is short and can miss the lowest arrangement, and the barriers have no image lowering or band bending", "the k-mesh is shifted to leave out the zone's centre, so states at a band's very edge aren't sampled; a negative barrier means that the Fermi level lies in the band, and its size is rough", "VASP supplied the band edges' small steps from the k-mesh to the true extrema, and the spin–orbit shift", "the two mixed elements' chemical potentials differ as the energies of formation of GaAs and GaP do, or as nearly as the contact allows", "Ga₂AsP is an ordered crystal, which stands for the alloy with equal parts"], "caution": "Some of these results are doubtful; see the notes after them.", "electron_barrier_eV": 0.49, "hole_barrier_eV": 1.31, "hse06_band_gap_eV": 1.81, "interface_energy_J_per_m2": -2.26, "interface_energy_with_no_reservoir_J_per_m2": -2.03, "values_are": "means over the cells", "cells_without_a_result": 0, "barrier_standard_error_eV": 0.14, "barrier_standard_error_is": "from the 0.14 eV by which such a contact's cells usually scatter", "chemical_potentials_against_the_elements_eV": {"Ga": -0.44, "As": -0.44, "P": -0.59, "Sc": 0.0}, "cells": [{"contact_face": "(0001)", "contact_strains_percent": [0.2, -3.6], "area_angstrom2": 46.3, "formula": "As16Ga27P14Sc33", "electron_barrier_eV": 0.49, "hole_barrier_eV": 1.31, "interface_energy_J_per_m2": -2.26, "rough_electron_barriers_at_the_semiconductors_upper_and_lower_faces_from_the_field_in_its_middle_eV": [0.57, 0.42], "depth_of_the_deepest_atom_whose_bonding_differs_from_the_bulks_angstrom": 3.9, "k_mesh": [6, 4, 1], "largest_force_eV_per_angstrom": 0.088, "relaxation_settled": true, "thickest_mixed_layer_angstrom": 6.1, "contact_atoms": 33, "contact_atoms_over_3.6_angstrom_from_the_semiconductors": 12, "structure_from_the_learned_potential": {"lattice_angstrom": [[3.93, 3.931, 0.0], [-7.861, 3.931, 0.0], [-0.964, 1.212, 41.749]], "species": ["P", "Sc", "Sc", "Sc", "Sc", "Sc", "As", "Ga", "P", "Sc", "Sc", "Sc", "Ga", "Ga", "Sc", "As", "As", "As", "Ga", "Ga", "Ga", "P", "P", "P", "Ga", "Ga", "Ga", "As", "As", "As", "Ga", "Ga", "Ga", "P", "P", "P", "Ga", "Ga", "Ga", "As", "As", "As", "Ga", "Ga", "Ga", "P", "P", "P", "Ga", "Ga", "Ga", "As", "As", "As", "Ga", "Ga", "Ga", "Sc", "P", "P", "P", "Ga", "Ga", "Ga", "Sc", "Sc", "Sc", "As", "As", "As", "Sc", "Sc", "Sc", "Sc", "Sc", "Sc", "Sc", "Sc", "Sc", "Sc", "Sc", "Sc", "Sc", "Sc", "Sc", "Sc", "Sc", "Sc", "Sc", "Sc"], "cartesian_positions_angstrom": [[-1.583, 6.579, -16.628], [-1.767, 1.649, -15.623], [1.53, 2.078, -15.58], [-3.691, 7.267, -15.39], [-0.655, 4.509, -15.419], [-3.828, 3.998, -15.32], [1.875, 3.848, -13.531], [-5.911, 3.933, -13.312], [-1.984, 3.899, -13.195], [-0.181, 1.971, -12.829], [-3.819, 1.908, -12.691], [-3.902, 5.805, -12.691], [-7.267, 4.003, -10.926], [-4.894, 3.848, -10.891], [-2.005, 3.906, -10.582], [0.046, 5.719, -9.875], [-0.02, 2.175, -9.87], [-3.91, 5.865, -9.738], [1.915, 1.996, -8.35], [-1.915, 1.88, -8.292], [-1.895, 5.93, -8.264], [-5.9, 3.961, -6.987], [1.969, 3.911, -6.95], [-1.965, 3.902, -6.98], [-3.93, 3.931, -5.61], [0.0, 0.0, -5.61], [0.0, 3.931, -5.61], [-3.93, 5.896, -4.171], [0.0, 1.965, -4.171], [0.0, 5.896, -4.171], [-5.896, 5.896, -2.731], [-1.965, 1.965, -2.731], [-1.965, 5.896, -2.731], [-5.896, 3.931, -1.39], [1.965, 3.931, -1.39], [-1.965, 3.931, -1.39], [-3.93, 3.931, -0.048], [0.0, 0.0, -0.048], [0.0, 3.931, -0.048], [-3.93, 5.896, 1.39], [0.0, 1.965, 1.39], [0.0, 5.896, 1.39], [-5.896, 5.896, 2.83], [-1.965, 1.965, 2.83], [-1.965, 5.896, 2.83], [-5.896, 3.931, 4.172], [1.965, 3.931, 4.172], [-1.965, 3.931, 4.172], [-3.93, 3.931, 5.513], [0.0, 0.0, 5.513], [0.0, 3.931, 5.513], [-3.978, 5.877, 7.008], [0.013, 1.967, 6.929], [0.016, 5.913, 7.019], [1.836, 2.09, 8.527], [-1.845, 1.892, 8.466], [-2.016, 5.89, 8.581], [-3.969, 3.922, 9.12], [-6.373, 4.033, 9.956], [-1.56, 3.811, 9.978], [1.95, 3.98, 10.047], [-4.002, 6.189, 10.74], [0.054, 5.494, 10.686], [-0.106, 1.819, 10.849], [-5.598, 3.756, 12.469], [-1.854, 3.688, 12.604], [2.092, 3.792, 12.679], [-3.707, 5.82, 13.272], [0.094, 5.591, 13.299], [0.35, 1.736, 13.4], [-1.928, 5.82, 15.378], [-5.254, 5.175, 15.43], [0.308, 3.557, 15.434], [-2.757, 2.712, 15.57], [-0.329, 0.212, 15.511], [0.904, 1.696, 18.105], [-3.78, 6.375, 18.102], [-1.425, 4.064, 18.103], [-2.212, 0.888, 18.088], [-4.597, 3.265, 18.065], [-0.412, 0.36, 20.756], [-5.115, 5.076, 20.739], [-2.753, 2.733, 20.769], [0.381, 3.526, 20.76], [-1.965, 5.87, 20.772], [0.927, 1.718, 23.362], [-3.808, 6.371, 23.459], [-1.385, 4.051, 23.484], [-2.225, 0.928, 23.469], [-4.555, 3.275, 23.477]]}, "structure_relaxed_in_r2scan": {"lattice_angstrom": [[3.93, 3.931, 0.0], [-7.861, 3.931, 0.0], [-1.004, 1.272, 41.665]], "species": ["P", "Sc", "Sc", "Sc", "Sc", "Sc", "As", "Ga", "P", "Sc", "Sc", "Sc", "Ga", "Ga", "Sc", "As", "As", "As", "Ga", "Ga", "Ga", "P", "P", "P", "Ga", "Ga", "Ga", "As", "As", "As", "Ga", "Ga", "Ga", "P", "P", "P", "Ga", "Ga", "Ga", "As", "As", "As", "Ga", "Ga", "Ga", "P", "P", "P", "Ga", "Ga", "Ga", "As", "As", "As", "Ga", "Ga", "Ga", "Sc", "P", "P", "P", "Ga", "Ga", "Ga", "Sc", "Sc", "Sc", "As", "As", "As", "Sc", "Sc", "Sc", "Sc", "Sc", "Sc", "Sc", "Sc", "Sc", "Sc", "Sc", "Sc", "Sc", "Sc", "Sc", "Sc", "Sc", "Sc", "Sc", "Sc"], "cartesian_positions_angstrom": [[-1.503, 6.393, -16.628], [-1.706, 1.595, -15.659], [1.58, 2.11, -15.514], [-3.558, 7.23, -15.422], [-0.582, 4.414, -15.324], [-3.817, 3.969, -15.376], [1.836, 3.894, -13.504], [-5.914, 3.947, -13.283], [-2.021, 3.892, -13.149], [-0.205, 1.996, -12.808], [-3.856, 1.948, -12.666], [-3.887, 5.78, -12.691], [-7.336, 3.997, -10.928], [-4.946, 3.857, -10.878], [-2.012, 3.95, -10.507], [0.039, 5.745, -9.894], [-0.045, 2.18, -9.853], [-3.929, 5.877, -9.724], [1.892, 2.004, -8.345], [-1.937, 1.9, -8.291], [-1.894, 5.947, -8.262], [-5.902, 3.971, -6.965], [1.964, 3.923, -6.939], [-1.966, 3.916, -6.964], [-3.93, 3.931, -5.61], [0.0, 0.0, -5.61], [0.0, 3.931, -5.61], [-3.93, 5.896, -4.171], [0.0, 1.965, -4.171], [0.0, 5.896, -4.171], [-5.896, 5.896, -2.731], [-1.965, 1.965, -2.731], [-1.965, 5.896, -2.731], [-5.896, 3.931, -1.39], [1.965, 3.931, -1.39], [-1.965, 3.931, -1.39], [-3.93, 3.931, -0.048], [0.0, 0.0, -0.048], [0.0, 3.931, -0.048], [-3.93, 5.896, 1.39], [0.0, 1.965, 1.39], [0.0, 5.896, 1.39], [-5.896, 5.896, 2.83], [-1.965, 1.965, 2.83], [-1.965, 5.896, 2.83], [-5.896, 3.931, 4.172], [1.965, 3.931, 4.172], [-1.965, 3.931, 4.172], [-3.93, 3.931, 5.513], [0.0, 0.0, 5.513], [0.0, 3.931, 5.513], [-3.936, 5.877, 6.98], [0.021, 1.964, 6.932], [0.021, 5.913, 6.995], [1.895, 2.069, 8.493], [-1.85, 1.858, 8.48], [-1.983, 5.885, 8.585], [-3.947, 3.896, 9.193], [-6.372, 4.055, 9.954], [-1.525, 3.805, 9.969], [1.946, 3.927, 10.068], [-4.01, 6.171, 10.746], [0.07, 5.544, 10.774], [-0.099, 1.824, 10.885], [-5.651, 3.796, 12.477], [-1.927, 3.688, 12.557], [2.063, 3.849, 12.645], [-3.739, 5.924, 13.303], [0.014, 5.574, 13.39], [0.326, 1.786, 13.446], [-1.959, 5.791, 15.4], [-5.28, 5.201, 15.41], [0.281, 3.566, 15.469], [-2.744, 2.687, 15.591], [-0.303, 0.197, 15.502], [0.873, 1.692, 18.125], [-3.806, 6.356, 18.115], [-1.444, 4.059, 18.159], [-2.228, 0.888, 18.128], [-4.616, 3.256, 18.07], [-0.434, 0.337, 20.705], [-5.133, 5.046, 20.673], [-2.761, 2.719, 20.749], [0.368, 3.507, 20.761], [-1.984, 5.857, 20.738], [0.923, 1.703, 23.336], [-3.831, 6.37, 23.348], [-1.382, 4.063, 23.443], [-2.225, 0.933, 23.428], [-4.525, 3.272, 23.375]]}}], "notes_on_the_results": {"notes": ["in cell 1 the two interfaces together are rich in the semiconductor's anions, as the search could choose among a face's endings and add atoms; a real contact with fewer to draw on could have another barrier", "in its cell the two crystals have mixed, so the interface isn't abrupt: the barrier there is that of the mixed layer found, and not of the contact's own crystal and face, and the interface energy includes the heat of that reaction, as far as this thin cell and short search let it go", "the search could add or remove atoms at the chemical potentials given, as if from a reservoir, and the interface energy includes what that gained; had the two crystals been their only source, with pure elements left over or the alloy's proportions shifted, the same cells would give −2.03 J/m², or less if those elements reacted in turn", "along (001) this ordered alloy is a stack of pure planes, and the search tried only three of each face's four endings, so which parent compound's layer meets the contact, and a surplus of up to a plane, may come from that limit or from only a slight preference"]}, "run_times": ["structure search with the learned potential PET-MAD (90 atoms): 287 s on 16 vCPUs (Intel Xeon).", "r²SCAN relaxation in our DFT code (90 atoms): 106 s on 16 vCPUs (AMD EPYC).", "r²SCAN single point in our DFT code (90 atoms): 545 s on 16 vCPUs (AMD EPYC)."]}